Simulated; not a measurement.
{"fragment": "Ta(N(CH3)2)5(NH3)", "formula": "TaC10H33N6", "face": "ε-TaN(10-11)", "about": "Part of a network of reactions for the thermal atomic layer deposition of TaN on itself. The slab was cut from the crystal at rev-vdW-DF2's lattice (a = 5.210, c = 2.913 Å), and is 9.2 Å thick, with its lowest 58% of atoms held and N outermost. In rev-vdW-DF2 it had the lowest surface energy of 12 endings with the film's own formula, of 4 low-index faces that aren't polar, each in its smallest cell. In rev-vdW-DF2's tests of this slab with Cl, CO and an adatom, a finer k-mesh than the energies' moved an energy of adsorption by up to 0.02 eV (0.7%), a wider cell (where the site was the same) by 0.006 eV (0.3%), and more held layers by 0.03 eV (1.1%), where the percentages are of those energies' mean size. Vibrations are taken on a rigid slab, so by the reduced mass the stretch of a bond to one of its N, other than H's, can be a quarter or more too low. The film is taken to be this form of the crystal, though it may grow in another, or be amorphous.", "method": "Plane-wave PAW DFT. rev-vdW-DF2 made the structures and vibrations, from starts that learned potentials proposed, and r²SCAN+rVV10, optB88-vdW and RPBE are single points on those structures. optB88-vdW is close kin to rev-vdW-DF2, so their agreement shows little, and RPBE has no dispersion, so it binds large fragments too weakly. A star marks what is adsorbed. Each fragment is alone in its cell on a clean face, where a film that grows is crowded and rough. Energies are electronic, with no zero-point energy unless they say so. The slab is Ta84N84, with its lowest 98 atoms held, in a cell of 1.96 nm² by 30 Å, with a dipole correction. Its k-mesh is 2×2 shifted for structures and 2×2 shifted for energies, which are extrapolated from a Gaussian smearing of 0.2 eV. Each energy had a search for lower electronic states. rev-vdW-DF2's also tested for a magnet, and the other methods have spin only where it found one. Free molecules and solids were relaxed in rev-vdW-DF2 too, in cells and meshes of their own, and each method has one cutoff for them and the slab. Atoms count as bonded within 1.22 times the sum of their covalent radii plus 0.1 Å, and hollows of different stacking aren't told apart. Wavenumbers are with the slab held still, so by the reduced mass the stretch of a bond to one of its atoms is too low, by up to about half where that atom is much the lighter.", "search": "The learned potential PET-MAD relaxed 112 starts, which were made by docking it at random sites. It then tried 96 changes to the lowest. Another learned potential relaxed 144 more starts. DFT relaxed 5 of the proposed structures. Its state came from none of those searches' starts, but from a second search or a saddle's descent.", "known_errors": ["Against 9 binding energies of H, O and small molecules on Ru, Rh and Ir, derived from measurements, the mean absolute error was 0.33 eV (29% of the mean size) in rev-vdW-DF2, 0.49 (43%) in r²SCAN+rVV10, 0.33 (29%) in optB88-vdW and 0.29 (25%) in RPBE. In rev-vdW-DF2, all of them were too strong. RPBE's error is mostly that of NH₃ and two alkanes, which it binds too weakly or not at all. In rev-vdW-DF2, 7 differences between them of over 0.2 eV (0.61 on average) were 25% off, and 100% had the right sign. So rev-vdW-DF2 missed our pass mark (0.2 eV and 25%, with differences under 50% off and 85% right in sign). Trends between faces are barely tested. No measured case had a halogen, a precursor or a large ligand, or was on Mo or a compound.", "In all 26 whole reactions that were checked against tabulated enthalpies (of metal halides, carbonyls and RuO₄), all four methods put the way from the gaseous precursor to the film too far uphill, by a mean 1.6 to 1.9 eV a molecule (47% to 57% of the mean size). Their spread doesn't show this error, and how it's shared among the steps is unknown.", "A random 75 early fragments were searched again, about three times as hard and from another seed. In rev-vdW-DF2 that found a state over 0.1 eV lower (3% of a mean formation energy) in 6 of them, by at most 0.8 eV. The larger ones among them had had about 50 to 65 starts on PET-MAD, where later ones have 112."], "first_starts_that_became_something_else_on_PET-MAD": {"Ta(N(CH3)2)4(NH3)* + N(CH3)2*": 51, "Ta(N(CH3)2)3(NH3)* + 2 N(CH3)2*": 6, "Ta(N(CH3)2)4* + N(CH3)2* + NH3*": 6, "Ta(N(CH3)2)5* + NH3*": 3, "others": 2}, "formation_energy_eV": {"reaction": "Ta(solid) + 10 CH4(g) + 6 NH3(g) → Ta(N(CH3)2)5(NH3)* + 12.5 H2(g)", "rev-vdW-DF2": 6.37, "r²SCAN+rVV10": 7.05, "optB88-vdW": 5.63, "RPBE": 11.93, "range": "6.30 eV, 81% of their mean size (1.42 eV without RPBE)", "signs": "agree"}, "in_rev-vdW-DF2": {"bonded": "H to 1 Ta (×2); C to 1 Ta; N to 1 Ta", "bonds_to_the_slab_Å": {"H4–Ta(s)": [2.27], "C38–Ta(s)": [2.56], "H41–Ta(s)": [2.08], "N42–Ta(s)": [2.26]}, "own_bonds_Å": {"Ta1–N6": 2.06, "C2–N6": 1.45, "N6–C7": 1.47, "Ta1–N15": 2.01, "C11–N15": 1.46, "N15–C16": 1.46, "Ta1–N24": 2.02, "C20–N24": 1.45, "N24–C25": 1.46, "Ta1–N33": 2.07, "C29–N33": 1.46, "N33–C34": 1.46, "C38–H41": 1.18, "Ta1–N42": 2.67, "C38–N42": 1.46, "N42–C43": 1.48, "Ta1–N47": 2.25}, "bader_charge_e": 0.02, "bader_charges_e": {"Ta1": 2.54, "C2": 0.33, "N6": -1.12, "C7": 0.31, "C11": 0.33, "N15": -1.1, "C16": 0.34, "C20": 0.34, "N24": -1.14, "C25": 0.34, "C29": 0.33, "N33": -1.12, "C34": 0.32, "C38": 0.23, "N42": -1.12, "C43": 0.29, "N47": -1.14}, "work_function_eV": {"clean": 4.27, "with_it": 3.11}, "d_band_centre_of_the_bonded_atoms_when_clean_eV": 0.78, "largest_move_of_a_slab_atom_Å": 0.21, "wavenumbers_cm-1": "27 38 44 50 69 72 78 99 107 112 123 131 138 152 161 170 175 179 191 199 208 218 224 231 234 241 247 249 260 265 271 284 285 295 307 312 314 320 329 339 363 368 380 383 387 411 440 458 521 531 533 541 654 703 851 922 937 942 961 1006 1019 1022 1030 1036 1048 1056 1063 1064 1077 1099 1104 1106 1107 1112 1115 1117 1121 1123 1126 1151 1215 1219 1226 1232 1301 1306 1316 1376 1382 1387 1393 1401 1402 1408 1412 1413 1416 1421 1428 1429 1431 1434 1436 1438 1439 1442 1443 1447 1453 1455 1456 1459 1460 1467 1529 1555 1584 2102 2517 2840 2862 2866 2866 2869 2875 2878 2886 2897 2901 2901 2907 2908 2912 2920 2925 2937 2966 2993 3002 3018 3020 3026 3028 3034 3044 3051 3053 3059 3071 3385", "poses_and_their_eV_above_it_on_the_structures_mesh": [["H to 1 Ta (×2); C to 1 Ta; N to 1 Ta", 0.0], ["Ta to 1 N and 2 Ta; N to 1 Ta (×2); C to 1 Ta; H to 1 Ta", 0.14], ["Ta to 1 N and 2 Ta; N to 1 Ta (×2); C to 1 Ta; H to 1 Ta", 0.33]], "structure_Å": "Ta1 0.00 0.00 3.76; C2 -2.56 1.30 2.50; H3 -3.52 1.58 2.97; H4 -2.86 1.03 1.43; H5 -1.91 2.18 2.50; N6 -1.96 0.15 3.13; C7 -3.00 -0.88 3.31; H8 -2.59 -1.78 3.77; H9 -3.46 -1.16 2.34; H10 -3.81 -0.48 3.96; C11 0.71 2.58 5.29; H12 1.69 2.29 4.89; H13 0.80 2.68 6.39; H14 0.45 3.58 4.89; N15 -0.31 1.60 4.93; C16 -1.60 2.07 5.45; H17 -2.41 1.38 5.20; H18 -1.85 3.07 5.04; H19 -1.55 2.17 6.55; C20 0.56 -2.71 5.23; H21 1.00 -2.75 6.25; H22 -0.04 -3.63 5.09; H23 1.39 -2.73 4.51; N24 -0.25 -1.52 5.07; C25 -1.24 -1.44 6.13; H26 -1.90 -0.57 6.01; H27 -1.88 -2.35 6.15; H28 -0.75 -1.37 7.12; C29 2.55 -0.16 5.46; H30 1.73 -0.38 6.17; H31 3.28 -0.99 5.50; H32 3.07 0.75 5.83; N33 2.04 0.04 4.10; C34 3.16 0.44 3.26; H35 4.03 -0.22 3.42; H36 2.91 0.40 2.19; H37 3.50 1.47 3.49; C38 1.78 -2.39 1.96; H39 2.43 -1.90 2.71; H40 1.74 -3.48 2.13; H41 2.47 -2.28 1.01; N42 0.48 -1.76 1.80; C43 -0.61 -2.73 2.05; H44 -0.46 -3.68 1.52; H45 -0.72 -2.94 3.12; H46 -1.56 -2.30 1.70; N47 0.56 1.46 2.14; H48 1.26 1.08 1.45; H49 -0.21 1.71 1.48; H50 0.93 2.35 2.50; Ta(s) -2.45 2.08 -0.54; Ta(s) 1.06 -1.62 -0.38"}, "doubts": ["Some of these results are doubtful; see the notes after them."], "notes_on_the_results": {"doubts": ["In DFT 2 of its 5 starts didn't stay whole, and the lowest of those became Ta(N(CH3)2)4(NH3)* + N(CH3)2*, so this minimum may be a high and short-lived one, whose energy is no guide to how strongly the face binds it."]}, "run_times": ["a search for a fragment's poses with the learned potential PET-MAD (218 atoms): 3,337 s on 16 vCPUs (AMD EPYC).", "relaxations with a learned potential, and not DFT (218 atoms): 42 s on one shared H100.", "rev-vdW-DF2 relaxation of a slab, 6 runs (168 to 218 atoms): 202 to 7,857 s each on 16 vCPUs (AMD EPYC, Intel Xeon).", "a run of the DFT code that needed more memory, 2 runs (168 to 218 atoms): 372 to 484 s each on 16 vCPUs (Intel Xeon).", "rev-vdW-DF2 single point on a slab, with a search for lower electronic states, 2 runs (168 to 218 atoms): 668 to 1,069 s each on 32 vCPUs (Intel Xeon).", "r²SCAN+rVV10 single point on a slab, with a search for lower electronic states, 2 runs (168 to 218 atoms): 748 to 951 s each on 16 vCPUs (AMD EPYC, Intel Xeon).", "optB88-vdW single point on a slab, with a search for lower electronic states, 2 runs (168 to 218 atoms): 178 to 661 s each on 16 vCPUs (AMD EPYC, Intel Xeon).", "RPBE single point on a slab, with a search for lower electronic states, 2 runs (168 to 218 atoms): 332 to 403 s each on 16 vCPUs (Intel Xeon).", "rev-vdW-DF2 single point on a slab, with a search for lower electronic states (168 atoms): 150 s on 16 vCPUs (AMD EPYC).", "rev-vdW-DF2 force constants of an adsorbate by finite differences in the DFT code, 9 runs (218 atoms): 3,865 to 10,100 s each on 16 vCPUs (AMD EPYC, Intel Xeon)."]}